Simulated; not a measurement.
{"material": "amorphous Ge₂₀Se₈₀", "family": "selector and phase-change alloys", "design": {"base": "Se", "second": "Ge", "second_percent": 20, "third": null, "third_percent": 0, "fourth": null, "fourth_percent": 0}, "nominal_atomic_percent": {"Ge": 20.0, "Se": 80.0}, "method": "One cell of this glass, which learned potentials quenched from the melt and DFT then relaxed. One cell's values scatter about the glass's. The melts were cooled under a load, which was chosen to bring six trial glasses near their measured densities. So fast a quench leaves more disorder than a real glass has, and the composition may really crystallise or unmix. VASP then calculated the cells in r²SCAN+rVV10 at one k-point, without spin. A cell counts as relaxed if no force is over 0.15 eV/Å. A learned potential proposes how the ions follow a strain or a field, and directions in which it slides are pinned. That can leave one cell's modulus a fifth too high. The moduli are Voigt's averages, an upper bound. Neighbours are counted within 0.4 Å of the sum of their covalent radii but not across four-membered rings, and their means are over the atoms. The mean bond length averages each kind of bond's median. The formation energy is from the elements' crystals and molecules, whose runs had their own cutoff and k-meshes, with no correction. The electrons' responses are plain r²SCAN's. The spectrum is of independent electrons on a finer mesh, with the empty bands raised by HSE06's shift. Tauc's line is fitted where α is 100,000 to 400,000 per cm. The index is at 1550 nm, from that spectrum alone. The index leaves out the defects' absorption, below the Tauc gap or under 0.25 eV in r²SCAN. A nearly gapless cell's index can be a fifth from the others'.", "check_against_measurements": {"summary": "Against measurements on chalcogenide films and glasses, this method's mean error, and its root-mean-square error in a change, were: density 3% low and 4% (32 cases, and 1 with no value); Young's modulus 14% low and 20% (32 cases); index 7% high and 11% (18 cases); dielectric constant κ 4% high and 24% (8 cases, and 2 with no value); Tauc gap 22% low and 29% (27 cases). Over amorphous materials of all sorts, they were 1% high and 2% for 50 bond lengths, and 1% high and 13% for 53 coordination numbers. Between like materials the Tauc gap did no better than predicting no change. There were too few cases to judge dielectric constant κ. No formation energy or thermal conductivity was compared.", "properties": {"density": {"bar": "met", "least_change_taken_as_resolved": "10%"}, "Young's modulus": {"bar": "missed, with an error in a change of 20%, against a bar of 13% and 44% for predicting no change", "least_change_taken_as_resolved": "22%"}, "refractive index": {"bar": "missed, with an error in a change of 11%, against a bar of 3.5% and 22% for predicting no change", "least_change_taken_as_resolved": "13%"}, "mean bond length": {"bar": "missed, with an error in a change of 2.7% among films, against a bar of 2% and 22% for predicting no change", "least_change_taken_as_resolved": "4%"}, "mean coordination number": {"bar": "missed, with an error in a change of 13% (15% among films), against a bar of 10% and 69% for predicting no change", "least_change_taken_as_resolved": "17%"}}, "failed": {"Tauc gap, between like materials": "an error in a change of 29%, against a bar of 9% and 24% for predicting no change"}}, "atoms_in_the_cell": {"Ge": 20, "Se": 80}, "density_g_per_cm3": 4.165, "youngs_modulus_gpa": 13.558, "mean_coordination": 2.4, "mean_bond_length_angstrom": 2.373, "formation_energy_ev_per_atom": -0.108, "static_dielectric_constant": 7.355, "refractive_index": 2.434, "tauc_gap_ev": 1.909, "bulk_modulus_gpa": 12.768, "shear_modulus_gpa": 5.124, "electronic_dielectric_constant": 5.951, "hse06_gap_between_levels_at_gamma_ev": 2.126, "failures": [], "structure_from_the_learned_potential": {"cubic_cell_side_angstrom": 14.563, "positions_angstrom": {"Ge": [[12.422, 2.716, 0.575], [1.096, 12.409, 4.43], [9.728, 4.741, 13.619], [13.073, 9.028, 9.174], [2.585, 12.604, 10.784], [4.459, 4.726, 2.05], [8.954, 14.208, 6.939], [1.341, 7.737, 7.938], [2.888, 4.567, 8.331], [1.092, 8.942, 2.978], [2.446, 6.233, 4.99], [0.235, 0.858, 2.421], [4.55, 5.88, 12.992], [10.725, 9.139, 11.636], [7.68, 3.646, 3.388], [9.22, 5.835, 4.846], [3.458, 12.055, 13.575], [9.021, 1.591, 0.717], [7.889, 6.794, 11.52], [3.41, 11.371, 1.977]], "Se": [[12.659, 7.836, 1.388], [9.043, 11.95, 7.726], [9.018, 7.879, 6.051], [11.821, 10.714, 10.21], [7.055, 14.442, 5.465], [2.538, 3.137, 11.703], [4.16, 10.828, 8.027], [13.899, 6.682, 7.099], [9.117, 8.264, 10.115], [8.821, 6.935, 13.696], [8.543, 12.303, 10.785], [12.141, 12.61, 6.331], [5.21, 4.671, 7.891], [5.556, 6.221, 0.554], [7.172, 11.148, 3.808], [3.212, 10.54, 11.784], [12.963, 6.907, 10.271], [3.362, 14.139, 12.424], [14.422, 2.799, 13.877], [1.02, 13.488, 6.538], [1.633, 12.054, 0.533], [7.473, 14.417, 0.386], [11.469, 3.718, 8.17], [6.2, 1.131, 8.74], [12.421, 7.681, 12.423], [6.201, 10.109, 9.131], [2.439, 2.492, 9.45], [1.952, 1.54, 3.946], [11.058, 1.054, 14.183], [9.381, 2.009, 3.016], [9.638, 10.327, 13.41], [11.59, 5.453, 4.809], [6.689, 8.114, 6.03], [13.033, 2.392, 2.826], [11.484, 8.642, 3.244], [11.513, 4.886, 0.573], [14.011, 13.254, 2.959], [13.486, 0.807, 8.928], [0.762, 9.79, 8.945], [5.332, 2.482, 7.037], [11.051, 0.075, 5.808], [6.091, 7.946, 8.291], [3.386, 9.061, 2.447], [8.057, 4.558, 10.679], [12.415, 8.538, 6.963], [10.311, 11.221, 5.885], [13.608, 3.143, 8.944], [14.363, 9.399, 1.011], [1.596, 4.434, 6.321], [6.425, 13.225, 11.686], [5.666, 2.713, 2.559], [0.166, 12.598, 10.832], [10.288, 4.272, 11.352], [10.667, 10.723, 2.551], [2.356, 4.037, 1.207], [2.974, 8.129, 6.28], [4.596, 5.969, 4.077], [3.411, 12.668, 3.925], [8.407, 10.459, 1.96], [4.77, 3.58, 12.275], [7.888, 3.441, 14.329], [2.228, 6.384, 9.673], [7.091, 0.59, 12.676], [7.875, 13.45, 3.552], [10.185, 13.552, 11.649], [0.308, 10.227, 4.833], [0.584, 6.672, 3.559], [7.989, 4.013, 5.724], [14.117, 0.238, 11.189], [11.691, 3.361, 5.854], [10.936, 12.191, 13.627], [2.273, 6.555, 12.952], [3.879, 12.973, 8.792], [1.703, 6.231, 0.66], [5.634, 7.518, 11.612], [8.553, 1.283, 8.627], [5.253, 11.692, 0.518], [0.691, 0.719, 0.066], [0.585, 1.132, 5.793], [8.235, 5.848, 2.668]]}}, "structure_relaxed_by_dft": {"cubic_cell_side_angstrom": 14.578, "positions_angstrom": {"Ge": [[12.284, 2.664, 0.503], [1.32, 12.593, 4.546], [9.683, 4.774, 13.591], [13.171, 8.939, 9.317], [2.644, 12.677, 10.546], [4.446, 4.837, 2.08], [8.871, 14.03, 6.687], [1.418, 7.575, 8.119], [3.022, 4.427, 8.337], [1.186, 9.09, 3.218], [2.552, 6.237, 5.089], [0.074, 0.821, 2.446], [4.508, 5.885, 13.018], [10.738, 9.124, 11.707], [7.669, 3.678, 3.345], [9.344, 5.812, 4.794], [3.387, 12.151, 13.446], [8.902, 1.621, 0.561], [7.85, 6.833, 11.484], [3.435, 11.504, 1.909]], "Se": [[12.713, 7.888, 1.607], [9.007, 11.641, 7.1], [9.223, 7.861, 6.02], [11.911, 10.664, 10.288], [6.94, 14.393, 5.298], [2.49, 3.164, 11.651], [4.269, 10.642, 8.066], [14.009, 6.549, 7.246], [9.159, 8.282, 10.122], [8.758, 6.968, 13.674], [8.675, 12.267, 10.613], [12.185, 13.163, 7.214], [5.343, 4.633, 7.888], [5.502, 6.321, 0.546], [6.837, 11.015, 3.623], [3.235, 10.639, 11.639], [12.93, 6.813, 10.371], [3.188, 14.22, 12.28], [14.401, 2.831, 14.038], [1.471, 13.926, 6.532], [1.615, 12.084, 0.463], [7.322, 14.491, 0.238], [11.551, 3.823, 8.055], [6.254, 1.087, 8.759], [12.4, 7.633, 12.512], [6.352, 10.019, 9.149], [2.699, 2.328, 9.476], [1.529, 1.945, 3.963], [10.884, 1.214, 13.869], [9.286, 1.972, 2.885], [9.616, 10.388, 13.413], [11.722, 5.422, 4.711], [6.907, 8.185, 5.992], [12.566, 1.914, 2.715], [11.354, 8.572, 3.41], [11.488, 4.887, 0.536], [14.107, 13.192, 3.14], [12.671, 1.17, 9.814], [0.906, 9.574, 9.256], [5.421, 2.441, 7.021], [11.031, 0.097, 5.824], [6.304, 7.876, 8.237], [3.472, 9.239, 2.599], [8.009, 4.591, 10.652], [12.653, 8.488, 7.048], [11.202, 11.267, 6.291], [13.585, 3.308, 9.026], [14.349, 9.536, 1.31], [1.788, 4.301, 6.288], [6.498, 13.163, 11.509], [5.609, 2.802, 2.569], [0.295, 12.782, 10.083], [10.229, 4.285, 11.327], [10.381, 10.6, 2.783], [2.301, 4.163, 1.341], [3.115, 8.003, 6.527], [4.675, 6.124, 4.074], [3.514, 13.004, 3.727], [8.222, 10.286, 1.899], [4.666, 3.531, 12.486], [7.795, 3.535, 14.294], [2.18, 6.074, 9.797], [7.056, 0.543, 12.496], [7.654, 13.284, 3.397], [10.21, 13.547, 11.575], [0.637, 10.402, 5.146], [0.664, 6.808, 3.737], [8.114, 3.989, 5.681], [14.087, 0.11, 11.279], [11.784, 3.322, 5.741], [10.898, 12.25, 13.642], [2.195, 6.497, 13.001], [4.04, 12.867, 8.577], [1.713, 6.364, 0.73], [5.555, 7.481, 11.543], [8.581, 1.026, 8.489], [5.208, 11.773, 0.35], [0.704, 0.736, 0.137], [0.239, 1.188, 5.781], [8.263, 5.882, 2.654]]}}, "run_times": ["melt and quench on a learned NEP in LAMMPS, and an anneal on PET-MAD-S 1.6, 6 runs (100 atoms): 1,107 to 1,152 s each on 4 vCPUs (AMD EPYC).", "r²SCAN+rVV10 relaxation in VASP, 6 runs (100 atoms): 406 to 890 s each on 16 vCPUs (AMD EPYC, Intel Xeon).", "r²SCAN response to a field in VASP, 4 runs (100 atoms): 1,484 to 2,470 s each on 16 vCPUs (AMD EPYC).", "r²SCAN+rVV10 force constants in VASP, 4 runs (100 atoms): 428 to 716 s each on 16 vCPUs (AMD EPYC).", "r²SCAN+rVV10 elastic constants in VASP, 5 runs (100 atoms): 711 to 1,570 s each on 16 vCPUs (AMD EPYC).", "HSE06 levels in VASP, 4 runs (100 atoms): 145 to 248 s each on 16 vCPUs (AMD EPYC, Intel Xeon).", "r²SCAN optical spectrum in VASP, 4 runs (100 atoms): 359 to 758 s each on 16 vCPUs (AMD EPYC, Intel Xeon).", "r²SCAN+rVV10 elastic constants in VASP, with no result: 865 s on 16 vCPUs (AMD EPYC)."]}